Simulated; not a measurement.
{"formula": "SrNiO3", "space_group": "Pm-3m", "property": "Bader charges", "method": {"name": "r²SCAN+U (U = 2.4 eV on Ni), with Bader's analysis of the density", "program": "our DFT code", "known_error": "In our tests on over 100 crystals, our DFT code's and VASP's mean charges of an element differed by 0.01 e in the median, and by about 0.3 e at most, in perchlorates, where our DFT code's match a calculation with all the electrons."}, "notes": ["A Bader charge is not an oxidation state: in a salt it's usually smaller, and in an alloy it also counts how the atoms share the space.", "Our own script averages the atoms' charges, and gives any maximum of the density on a bond between two like atoms of a non-metal or metalloid to those atoms.", "Electrons between the atoms, as in an electride, count as an atom's unless the density has a maximum there.", "The remaining notes are on the crystal's structure and ground state.", "r²SCAN+U can choose the wrong magnetic order, or give one to a crystal that really has none."], "caution": "The crystal's structure or ground state is in some doubt; see the notes after the results.", "structure": {"cell": {"a": 3.833}, "sites": [["Sr", "1a", 0, 0, 0], ["Ni", "1b", 0.5, 0.5, 0.5], ["O", "3c", 0, 0.5, 0.5]], "relaxed_in": "r²SCAN+U (U = 2.4 eV on Ni)", "starting_structure": "a calculated one from the Materials Project"}, "values": {"mean_charges_e": {"Sr": 1.63, "Ni": 1.51, "O": -1.05}, "mean_basin_volumes_Å3": {"Sr": 15.0, "Ni": 7.0, "O": 11.5}}, "ground_state": {"method": "r²SCAN+U", "program": "our DFT code", "energy_above_hull_meV_per_atom": 147, "magnetic_order": "ferrimagnetic"}, "notes_on_the_results": {"notes": ["The remaining notes are on the crystal's structure and ground state.", "The crystal's relaxation began in space group Pnma with 20 atoms in the primitive cell, and ended within 0.03 Å of the higher symmetry of space group Pm-3m.", "The crystal lies 147 meV per atom above another structure of this formula, one from our own calculations in space group Pnma.", "The crystal comes out as a metal with its U, which suits insulators: a U favours moments, and an order of charges or orbitals that would open a gap can be missed."]}, "run_times": {"this_property": ["Our DFT code, r²SCAN+U single point with Bader charges (20 atoms, 392 k-points, spin-polarised): 78 s on 16 vCPUs (Intel Xeon)."]}}